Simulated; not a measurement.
{"formula": "Sr6PS4", "space_group": "Cmcm", "property": "plasma frequency and Fermi velocity", "method": {"name": "r²SCAN+rVV10", "program": "The DFT code and BoltzTraP2 26.3.1", "known_error": "In our tests on 28 metals, its plasma frequencies missed the measured ones by 13% in the median and were mostly too high, most of all in the magnets Fe and FeSn, at 1.7 and 2.6 times the measured."}, "notes": ["BoltzTraP2 interpolated the bands from 482 irreducible k-points. The sums over the Fermi surface are at 300 K, without spin–orbit coupling. The plasma frequency is Drude's, unscreened. All electrons are taken to have one mean free path λ, which isn't calculated. Correlations that make electrons heavier are left out.", "These are the figures of the magnetic order that is given, and can change much with that order.", "The remaining notes are on the crystal's structure and ground state.", "r²SCAN+rVV10 can give a metal moments that are too large, or that the real one lacks, and can choose the wrong order."], "caution": "Some of these results are doubtful; see the notes after them.", "values": {"plasma_frequency_eV": 0.19, "rms_fermi_velocity_1e5_m_per_s": 1.65, "resistivity_times_mean_free_path_1e-16_ohm_m2": null, "lowest_plasma_frequency_eV": 0.15, "highest_plasma_frequency_eV": 0.22, "resistivity_times_mean_free_path_along_best_axis_1e-16_ohm_m2": null, "resistivity_times_mean_free_path_along_worst_axis_1e-16_ohm_m2": null, "spin_polarisation_of_current_percent": 2}, "structure": {"cell": {"a": 4.266, "b": 13.935, "c": 21.452}, "sites": [["Sr", "4a", 0, 0, 0], ["Sr", "4c", 0, 0.1816, 0.25], ["Sr", "8f", 0, 0.2739, 0.5855], ["Sr", "8f", 0, 0.4527, 0.1682], ["P", "4c", 0, 0.8412, 0.25], ["S", "8f", 0, 0.092, 0.1238], ["S", "8f", 0, 0.362, 0.043]], "relaxed_in": "r²SCAN+rVV10", "starting_structure": "a calculated one from the Alexandria database"}, "ground_state": {"method": "r²SCAN+rVV10", "program": "dft", "energy_above_hull_meV_per_atom": 52, "magnetic_order": "ferromagnetic", "kind_of_order_is_decided_in_this_method": false}, "notes_on_the_results": {"notes": ["The plasma frequency is 0.22 eV along b, 0.20 along a and 0.15 along c, with a root mean square of 0.19.", "The resistivity times λ is 1800 × 10⁻¹⁶ Ω m² along b, 2400 along a and 3200 along c, with a harmonic mean of 2300. A product of over 999 isn't given as a value, since it is only rough, and the k-mesh's noise can make it far too low.", "The mean plasma frequency is 0.14 eV for the majority spin and 0.13 eV for the minority spin, which add in squares. In these sums the two spins have 0.01 and 0.01 states per eV and atom, with root-mean-square velocities of 1.55 and 1.77 × 10⁵ m/s. With one relaxation time, the current's spin polarisation is 2%, in favour of the majority spin.", "A plasma frequency under 0.2 eV may be mostly the k-mesh's noise.", "In this method it has few carriers, whose number rests on a slight overlap of the bands, so these figures are only rough.", "The remaining notes are on the crystal's structure and ground state.", "The magnetic order is undecided, since a rougher run with opposed spins, which are slight within the atomic spheres, ended near or below parallel spins and wasn't followed up.", "The ground state's bands, in r²SCAN+rVV10, touch or overlap only slightly, and that functional can close a real gap."]}, "run_times": {"this_property": ["r²SCAN+rVV10 single point with band energies, 7 runs (22 atoms, 160 k-points, spin-polarised): from 60 s (bands at 48 k-points) to 5.4 min (bands at 320 k-points) on 16 vCPUs (Intel Xeon), summing to 21 min.", "BoltzTraP2, band interpolation and Boltzmann transport, 4 runs (22 atoms, 9 bands): from 2 s (172 irreducible k-points) to 4 s (48 irreducible k-points) on 4 vCPUs (AMD EPYC), summing to 12 s.", "Together these used 5.7 vCPU-hours."]}}